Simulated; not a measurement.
{"formula": "MgBeSi2P4", "space_group": "I-4", "property": "Seebeck coefficient against doping and temperature", "of": {"carriers": "electrons"}, "method": {"name": "Boltzmann equation at a constant relaxation time, on HSE06's bands with spin–orbit coupling, as our own script fitted them to its levels and r²SCAN's", "program": "The DFT code and BoltzTraP2 26.3.1", "known_error": "In our only tests with gaps over 1 eV in r²SCAN, on three oxides and TiCoSb, whose gaps reach 2.2 eV, it fell short of all 14 measured coefficients, typically by a third."}, "notes": ["BoltzTraP2 interpolated the bands from 425 k-points that symmetry leaves distinct, and misses further points near the edges by about 2 meV.", "Each mass is that of one parabolic band with as many electrons and the same conductivity or Seebeck coefficient.", "The values without an axis are for grains of all orientations side by side.", "While one sign of carrier conducts, the coefficient depends on how the relaxation time changes with energy, and not on its length. The second set of values has scattering in proportion to the density of states, which in doped crystals missed measurements by more, nearly always falling short, and sometimes had the wrong sign.", "Doping only moves the Fermi level in the static crystal's bands, which is crude at 10²¹ per cm³. Phonon drag and polarons are left out, and whether the crystal can be so doped or so heated isn't calculated.", "The remaining notes are on the crystal's structure and ground state.", "The gap in r²SCAN is typically 20 to 30% too narrow, by our tests."], "values": {"net_doping_per_cm3": [1e+18, 1e+19, 1e+20, 1e+21], "seebeck_coefficient_microvolt_per_K": {"300 K": [-371, -184, -76, -34], "600 K": [-485, -294, -152, -65], "900 K": [-575, -381, -213, -95]}, "seebeck_coefficient_with_scattering_by_density_of_states_microvolt_per_K": {"300 K": [-321, -140, -9, -11], "600 K": [-407, -214, -51, -21], "900 K": [-466, -270, -97, -32]}, "seebeck_coefficient_by_axis_microvolt_per_K": {"a": {"300 K": [-370, -183, -70, -34], "600 K": [-479, -287, -142, -67], "900 K": [-565, -371, -204, -99]}, "c": {"300 K": [-375, -189, -94, -33], "600 K": [-508, -318, -181, -62], "900 K": [-606, -412, -238, -87]}}, "conductivity_over_relaxation_time_1e18_per_ohm_m_s": {"300 K": [0.076, 0.75, 7.1, 57], "600 K": [0.073, 0.72, 6.9, 55], "900 K": [0.069, 0.68, 6.5, 53]}, "conductivity_over_relaxation_time_by_axis_1e18_per_ohm_m_s": {"a": {"300 K": [0.093, 0.92, 8.3, 57], "600 K": [0.087, 0.86, 7.8, 56], "900 K": [0.079, 0.78, 7.2, 56]}, "c": {"300 K": [0.043, 0.43, 4.6, 56], "600 K": [0.045, 0.45, 5.0, 53], "900 K": [0.049, 0.49, 5.1, 49]}}, "fermi_level_above_the_conduction_band_bottom_eV": {"300 K": [-0.05, 0.03, 0.18, 0.46], "600 K": [-0.15, -0.02, 0.15, 0.45], "900 K": [-0.29, -0.1, 0.11, 0.43]}, "conductivity_mass_in_electron_masses": {"300 K": [0.37, 0.37, 0.4, 0.5], "600 K": [0.39, 0.39, 0.41, 0.51], "900 K": [0.41, 0.41, 0.43, 0.53]}, "seebeck_mass_in_electron_masses": {"300 K": [0.39, 0.39, 0.56, 1.1], "600 K": [0.47, 0.48, 0.67, 1.1], "900 K": [0.63, 0.64, 0.77, 1.1]}, "highest_power_factor_over_relaxation_time_1e10_W_per_m_K2_s": {"300 K": 7.4, "600 K": 25, "900 K": 49}, "doping_at_that_power_factor_per_cm3": {"300 K": 3e+20, "600 K": 5e+20, "900 K": 8e+20}, "seebeck_coefficient_at_that_power_factor_microvolt_per_K": {"300 K": -65, "600 K": -87, "900 K": -105}, "with_a_coefficient_of_at_least_100_microvolt_per_K": {"highest_power_factor_over_relaxation_time_1e10_W_per_m_K2_s": {"300 K": 2.8, "600 K": 24}, "doping_at_that_power_factor_per_cm3": {"300 K": 4e+19, "600 K": 4e+20}, "seebeck_coefficient_at_that_power_factor_microvolt_per_K": {"300 K": -104, "600 K": -100}}, "gap_of_these_bands_eV": 1.95}, "structure": {"cell": {"a": 5.368, "c": 10.417}, "sites": [["Mg", "2a", 0, 0, 0], ["Be", "2c", 0, 0.5, 0.25], ["Si", "2b", 0, 0, 0.5], ["Si", "2d", 0, 0.5, 0.75], ["P", "8g", 0.2288, 0.2354, 0.3657]], "relaxed_in": "r²SCAN", "starting_structure": "a calculated one from the Open Quantum Materials Database"}, "ground_state": {"method": "r²SCAN", "program": "dft", "energy_above_hull_meV_per_atom": 54, "magnetic_order": "none"}, "notes_on_the_results": {"notes": ["The bands are r²SCAN's, corrected by a fit to HSE06's own levels at 56 k-points. Near the edges the fit misses a point that is left out of it by about 1 meV, on average.", "The bands have a gap of 1.95 eV, against a gap of 1.56 eV in r²SCAN with spin–orbit coupling.", "Within 0.3 eV of their bottom, the conduction bands have minima at Γ (one valley) and at a point near k = (0.14, 0, 1) (4 valleys, 0.21 eV higher). Here k is in the reciprocal axes of the conventional cell. Valleys with a barrier of under 15 meV between them count as one.", "The highest power factor is sought among the dopings of 10¹⁷ to 10²¹ per cm³ that give the coefficient the carriers' own sign, and leave the Fermi level within 0.5 eV of the gap. At 300 and 600 K its coefficient is under 100 μV/K in size, so the carriers' own conduction of heat would leave a poor thermoelectric."]}, "run_times": {"this_property": ["r²SCAN+SOC single point with band energies, 3 runs (8 atoms, 75 k-points): from 10 s (bands at 39 k-points) to 23 s (bands at 243 k-points) on 16 vCPUs (AMD EPYC), summing to 54 s.", "r²SCAN+SOC single point with band energies, 3 runs (8 atoms, 75 k-points): from 11 s (bands at 8 k-points) to 12 s (bands at 9 k-points) on 4 vCPUs (AMD EPYC), summing to 34 s.", "Gaussian-process model of a hybrid's correction to the bands, 3 runs: 2 to 3 s each on 4 vCPUs (AMD EPYC), summing to 8 s.", "HSE06+SOC single point with band energies, 2 runs (8 atoms, 32 k-points, light settings): 46 s (bands at 20 k-points) and 58 s (bands at 28 k-points) on 16 vCPUs (AMD EPYC).", "BoltzTraP2, band interpolation and Boltzmann transport (8 atoms, 14 bands, 425 irreducible k-points): 20 s on 4 vCPUs (AMD EPYC).", "BoltzTraP2, band interpolation and search for valleys (8 atoms, 14 bands, 425 irreducible k-points): 22 s on 4 vCPUs (AMD EPYC).", "Together these used 48 vCPU-minutes."]}}